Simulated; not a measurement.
{"formula": "PuOBr", "space_group": "P4/nmm", "property": "relaxed structure and formation energy", "method": {"name": "r²SCAN", "program": "dft", "known_error": "On layered and molecular crystals in our tests, it missed measured formation enthalpies by 0.09 eV per atom on average, and without dispersion forces made volumes 4% too large."}, "notes": ["The values leave out spin–orbit coupling.", "The hull is built from a list of measured and predicted phases of these elements, in the same method. Most of those were relaxed by a learned potential and then loosely by DFT, which in a few left the potential's cell as it was.", "In our tests the cohesive energies of Th to Cm missed by up to 1 eV per atom.", "The density takes Pu's mass number as 244.", "Our list of phases has no other structure of this formula, so none was compared.", "A partly filled 5f shell has several states in r²SCAN, and a calculation can end in one that is up to 0.1 eV per atom above the lowest, with another gap and another ranking of the magnetic orders.", "The moments on plutonium are the spins alone, without the orbital moment, which opposes the spin and is usually as large or larger. The real moments on plutonium, and their order, may be quite different, or they may vanish. With five 5f electrons plutonium's real moment is about 1 μB at most, and with six it is zero, so a larger spin here doesn't mean a larger real moment.", "Plutonium has no stable isotope, so this crystal is radioactive.", "r²SCAN can choose the wrong magnetic order, or give one to a crystal that really has none."], "caution": "Some of these results are doubtful; see the notes after them.", "values": {"formation_energy_eV_per_atom": -2.924, "energy_above_hull_meV_per_atom": 0, "cohesive_energy_eV_per_atom": 5.39, "band_gap_eV": 0.5, "gap_is_direct": false, "least_direct_gap_eV": 0.52, "density_g_per_cm3": 8.57, "volume_Å3_per_atom": 21.97, "magnetic_order": "antiferromagnetic", "kind_of_order_is_decided_in_this_method": null, "net_moment_μB_per_formula_unit": 0.0, "formation_energy_with_spin_orbit_eV_per_atom": null, "band_gap_with_spin_orbit_eV": null, "dimensions_of_bonding": 2, "is_polar": false, "nearest_neighbours_Å": {"Pu–O": 2.33, "Pu–Br": 3.22}, "neighbours": {"Pu": "4 O at 2.33 Å and 4 Br at 3.22 Å", "O": "4 Pu at 2.33 Å", "Br": "4 Pu at 3.22 Å"}, "shortest_distances_of_other_pairs_Å": {"Pu–Pu": 3.73}, "lowest_mixture_of_other_formulas": [{"formula": "Pu5O9", "space_group": "P-1", "share_of_atoms": 0.424, "formation_energy_eV_per_atom": -3.558, "structure_is_by_analogy": true}, {"formula": "Pu2Br5", "space_group": "P2_1/m", "share_of_atoms": 0.353, "formation_energy_eV_per_atom": -1.981, "structure_is_by_analogy": true}, {"formula": "Pu4O3Br4", "space_group": "Pmm2", "share_of_atoms": 0.222, "formation_energy_eV_per_atom": -2.651, "structure_is_by_analogy": true}], "energy_above_that_mixture_meV_per_atom": -125}, "measured": ["Measured at an unlisted temperature: a = 4.022 Å and c = 7.571 Å (Wyckoff, Crystal Structures, volume 1, 1963; COD 9009178). The relaxed volume is 7.7% larger. In the measured cell, the relaxed fractional coordinates put every atom within 0.18 Å of its measured place.", "Measured: density 9.08 g/cm³ (tetragonal).", "Measured: density 9.07 g/cm³ (tetragonal, PbFCl type).", "Measured: formation enthalpy -206.4 kcal/mol, or -2.983 eV/atom (298 K).", "Measured: formation enthalpy -870.1 kJ/mol (298.15 K, NEA critical review).", "Measured: formation enthalpy -2.983 eV/atom (298 K).", "Measured: volume 20.41 Å³/atom (diffraction)."], "structure": {"origin_choice": 2, "cell": {"a": 3.96, "c": 8.407}, "sites": [["Pu", "2c", 0.25, 0.25, 0.1465], ["O", "2a", 0.75, 0.25, 0], ["Br", "2c", 0.25, 0.25, 0.6636]], "relaxed_in": "r²SCAN", "before_relaxation": {"source": "a measured one from the Crystallography Open Database", "space_group": "P4/nmm", "origin_choice": 2, "cell": {"a": 4.022, "c": 7.571}, "sites": [["Pu", "2c", 0.25, 0.25, 0.16], ["O", "2a", 0.75, 0.25, 0], ["Br", "2c", 0.25, 0.25, 0.64]]}}, "notes_on_the_results": {"notes": ["DFT reaches this structure both by itself and after a learned potential has taken the relaxation's first steps. No distortion of lower symmetry was looked for, except any that an order of spins or orbitals brings, so the crystal may be unstable against one.", "Its volume ends 8% larger and its cell's c ends 11% longer than in the measured structure from which it began, which is beyond the usual error.", "Through its 4 O and 4 Br, Pu shares faces with 4 Pu, edges with 4 Pu, and corners with 4 Pu.", "The strongest bonds, judged by their lengths, form layers, and the shortest contact between those is Br–Br at 3.92 Å.", "The formation energy is relative to distorted δ-Pu (not its usual form, antiferromagnetic in r²SCAN, unlike the real metal), O₂ molecules and solid Br₂.", "A distortion to a lower symmetry strains the crystal by up to 0.6% and shifts atoms by up to 0.06 Å, which is averaged out in the structure that is given. Before that averaging, Pu has 4 O (1 at 2.29, 2 at 2.33 and 1 at 2.37 Å).", "The band gap is indirect, from a point near k = (0.19, 0.14, 0.5) to Γ. The least direct gap lies at Γ. r²SCAN puts the filled 5f levels of plutonium too high and the empty ones too low, so the real gap may be much wider than r²SCAN's, as it was by 1.5 to 2 eV in our tests of three dioxides. Here k is in the reciprocal axes of the conventional cell.", "The runs that ranked the magnetic orders may have filled the f orbitals differently. Another order may be as low or lower, so the one that is given isn't established."]}, "run_times": {"relaxation_and_ground_state": ["r²SCAN single point, 13 runs (spin-polarised): from 12 s (6 atoms, 64 k-points) to 19 min (12 atoms, 336 k-points) on 4 vCPUs, summing to 53 min.", "r²SCAN single point, 4 runs (12 atoms, 108 k-points, spin-polarised, light settings): 18 to 68 s each on 16 vCPUs (AMD EPYC), summing to 2.3 min.", "r²SCAN relaxation, 9 runs (spin-polarised): from 13 s (6 atoms, 294 k-points, 2 steps) to 5.0 min (12 atoms, 72 k-points, 14 steps) on 16 vCPUs (AMD EPYC), summing to 18 min.", "r²SCAN relaxation, 4 runs (spin-polarised): from 25 s (6 atoms, 128 k-points, 2 steps) to 17 min (12 atoms, 72 k-points, 12 steps) on 4 vCPUs, summing to 25 min.", "r²SCAN single point with band energies (6 atoms, 294 k-points, bands at 283 k-points, spin-polarised): 62 s on 16 vCPUs (AMD EPYC).", "r²SCAN single point with band energies, 2 runs (6 atoms, spin-polarised): 81 s (100 k-points, bands at 15 k-points) and 2.4 min (294 k-points, bands at 35 k-points) on 4 vCPUs (AMD EPYC).", "r²SCAN+SOC single point with band energies, 2 runs (6 atoms, 100 k-points): 82 s (bands at 15 k-points) and 2.5 min (with a search for the band edges over many further k-points) on 16 vCPUs (AMD EPYC).", "Together these used 12 vCPU-hours."]}}